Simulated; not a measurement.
{"formula": "CuC2N3", "space_group": "Cmcm", "property": "point defect", "of": {"defect": "O on N's site", "site": ["N", "8f", 0, 0.1197, 0.1059]}, "method": {"name": "r²SCAN+rVV10 supercell at one k-point, searched from several starting structures in PBEsol, corrected for its size, and set against HSE06's band edges", "program": "VASP 6.6.1, with our DFT code for the band edges and the permittivity, and pydefect 0.10.1 for the correction", "known_error": "Twenty donors' levels were 0.15 eV from measured ones on average, but the seven deeper than 0.1 eV were 0.4 off and the worst 1.4; formation energies were 0.5 eV off for Schottky and Frenkel pairs, nearly all in halides, and a like calculation of neutral oxygen vacancies was 0.8 eV off."}, "notes": ["Charges from +1 to −3 were calculated, in a supercell of 108 atoms whose images lie 10.1 Å apart. There, at one mean-value k-point, away from Γ, VASP relaxed 20 defect structures with PBEsol, and then, with r²SCAN+rVV10, the best at each charge that the defect held. A relaxation stops, often at its first step in the second functional, once it is predicted to gain under 4 meV more in the first or 8 meV in the second, and that gain is counted. One that runs out of steps may have up to 50 meV left. The size correction (after Kumagai and Oba) uses a static permittivity of 4.1 to 8.4 by axis. Of two sites it is on the one that is lowest at a charge of +1, by 1.36 eV in PBEsol. Its other charges were started only there, and on another site its levels may differ.", "Only the nearest neighbours are listed, so longer bonds may be left out.", "The remaining notes are on the crystal's structure and ground state.", "The gap in r²SCAN+rVV10 is typically 20 to 30% too narrow, by our tests."], "caution": "Some of these results are doubtful; see the notes after them.", "values": {"stable_charges": null, "transition_levels": null, "formation_energy_with_fermi_level_at_valence_band_top_eV": null, "formation_energy_with_fermi_level_in_mid_gap_eV": null}, "structure": {"cell": {"a": 3.37, "b": 5.791, "c": 15.611}, "sites": [["Cu", "4a", 0, 0, 0], ["C", "8f", 0, 0.1842, 0.1767], ["N", "4c", 0, 0.2846, 0.25], ["N", "8f", 0, 0.1197, 0.1059]], "relaxed_in": "r²SCAN+rVV10", "starting_structure": "a calculated one from the Materials Cloud three-dimensional crystals database, as copied in the data set Massive Atomic Diversity"}, "ground_state": {"method": "r²SCAN+rVV10", "program": "our DFT code", "energy_above_hull_meV_per_atom": 346, "magnetic_order": "none"}, "notes_on_the_results": {"notes": ["The band edges are HSE06's, by our DFT code, 3.4 eV apart. Aligned by the mean electrostatic potential, HSE06's valence-band top lies 0.74 eV below r²SCAN+rVV10's, and its conduction-band bottom 0.36 eV above r²SCAN+rVV10's, whose gap is 2.30 eV with the supercell's settings. Unless it is said below, a deep level stays put while those edges move, so its depth changes by that edge's shift.", "The defect's levels aren't settled, since at a charge of −1 a run didn't finish or didn't settle, and at a charge of −3 the whole cell rearranged. Started from the same rearrangement, the perfect supercell gains nothing that matters in PBEsol, so the rearrangement is the defect's own, and reaches too far for this cell.", "The study goes on without counting those runs of the defect, so none of the numbers below is settled. As the Fermi level rises through the gap, the defect's charge goes from +1 to 0, then −1. (+1/0) lies 0.76 eV above the valence-band top and 2.64 eV below the conduction-band bottom. (0/−1) lies 1.97 eV above the valence-band top and 1.43 eV below the conduction-band bottom. A missing state could only deepen the donor level.", "At a charge of +1, it has 1 C at 1.16 Å, where N had 1 C at 1.17 Å and 1 Cu at 1.79 Å (of which 1 Cu is now 2.66 Å away), and one Cu atom has moved 1.6 Å off its site. At a charge of 0, with one unpaired electron and 79% of the atoms' spin on two Cu and one N, it has 1 C at 1.27 Å and 1 Cu at 2.01 Å, where N had 1 C at 1.17 Å and 1 Cu at 1.79 Å, and lies 0.5 Å off the site, and one Cu atom has moved 1.2 Å away from the defect's site. At a charge of −1, it has 1 C at 1.26 Å, where N had 1 C at 1.17 Å and 1 Cu at 1.79 Å (of which 1 Cu is now 2.10 Å away), and lies 0.4 Å off the site, and 2 C atoms have moved 0.9 to 1.0 Å off their sites.", "Formation energy, not settled: 0.73 eV with the Fermi level in mid-gap (−0.03 eV at the valence-band top and −0.70 eV at the conduction-band bottom), with chemical potentials, counted from the elements at 0 K, of −2.08 eV for O and 0.00 eV for N, in equilibrium with elemental C and solid CO₂ from the Materials Project. By these energies the crystal can't form from N₂ at 1000 K and 1 bar (−1.03 eV for N), so, of the growths that its competing phases allow, the one that needs the least of that gas is taken, whether or not it is the best. Where the energy is below zero, the defect would form until it had moved the Fermi level. These energies put the crystal 322 meV per atom above its competing phases of other formulas, so it is taken as level with them, which narrows the chemical potentials' range or fixes them.", "At a charge of −1 the defect can capture a hole from the valence-band top, which frees 1.97 eV. Its luminescence isn't settled, since its levels aren't, so these numbers are only for information. The atoms then move, by 6.8 amu^½ Å in mass-weighted distance, and give 0.42 eV to phonons, so the emission peaks at 1.55 eV. Of that relaxation, 0.09 eV is the correction for the cell's size, mostly for the ions' polarisation beyond it. The motion and its forces are only those within the cell. By the forces that set off that motion, the phonons' mean energy is 78 meV, and so the Huang–Rhys factor is 5.4. That makes the band 0.42 eV wide at half its height in the cold, and 0.45 eV at 300 K. The two states' parabolas cross 1.4 eV up, which is the classical barrier to capture without light. Any error in HSE06's gap passes into these energies.", "At a charge of −1 and −3 at least one starting structure didn't settle, or rearranged the whole cell, and is left out.", "These further numbers aren't settled. Another state at a charge of −3 isn't counted, since the whole cell rearranged. If it is counted, then by r²SCAN+rVV10's own states, at +1, 0, −1, −2 and −3, the uncounted state at a charge of −3 misses being stable by 0.47 eV."]}, "run_times": {"this_property": ["Our DFT code, r²SCAN single point, 2 runs (12 atoms): 7 s (288 k-points) and 9 s (60 k-points) on 4 vCPUs.", "Our DFT code, r²SCAN single point with band energies, 3 runs (12 atoms): from 5 s (60 k-points, bands at 12 k-points) to 13 s (60 k-points, bands at 106 k-points) on 4 vCPUs (Intel Xeon 6975P-C), summing to 28 s.", "Our DFT code, HSE06 single point with band energies (12 atoms, 60 k-points, bands at 2 k-points): 10 min on 16 vCPUs (AMD EPYC).", "Our DFT code, r²SCAN DFPT Γ-point phonons, permittivity and Born charges with their ground state (12 atoms, 128 k-points, further k-points of its own for the field's response): 2.3 min on 4 vCPUs (Intel Xeon Platinum 8488C).", "pydefect, finite-size charge corrections, 23 runs: 2 s each on 4 vCPUs, summing to 46 s.", "Its runs, timed or not, include those on the perfect crystal, and any on an element, but not those behind its hull of competing phases."]}}